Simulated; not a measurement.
{"film": "amorphous In–Ga–Zn oxide (In:Ga:Zn = 1:2:1)", "defect": "an oxygen vacancy", "method": "Plane-wave PAW DFT in VASP 6.6.1, with the potentials In_d, Ga_d_GW, Zn, O and H, at 450 eV, in a periodic amorphous cell of about 72 metal atoms, made self-consistent at the one k-point (¼, ¼, ¼). Each run begins with a rough one in PBEsol, which in a charged cell gives a BRMIX warning, as it starts from neutral atoms. Every run is a single point at a structure that r²SCAN relaxed in our DFT code, in a cell that a learned potential had quenched. A defect's structure is a minimum from a search about one site. It needn't be the lowest there, nor its charge the stable one. The cell has one defect for about 100 O, and a uniform background cancels any charge. Its O are matched to the perfect film's by the least movement, which also names any vacant site, and a distance from the defect is from the nearest of that site and its H. The O K edge is the absorption of X-rays by one O's 1s electron, in the dipole approximation, as the mean of three polarisations. The cell is made self-consistent, without spin, with a whole 1s electron or half of one taken from that O and from the cell, in the meta-GGA r²SCAN or LAK. With that density held, the empty levels are found at four special k-points. A line's energy is its level, plus the cost in total energy of the whole hole in the same functional, plus one constant for each method, which puts crystalline ZnO's highest peak at 537.6 eV, the median of seven published spectra, which span 1.1 eV. Lines are Gaussians, 1 eV wide at half height, and there are no vibrations or excitations of a second electron. Everything is for 528 to 548 eV. The edge is where the cross-section first reaches 0.25 Mb, the mean energy is weighted by it, and a peak is a maximum that stands out by 3% of the highest. An initial-state shift is the depth of r²SCAN's 1s level with no hole, less the mean in the perfect cell. For that, the levels of the half of the atoms that lie furthest from the defect are aligned with the perfect cell's. The O is the hydroxyl's, or at a vacancy the one within 4 Å whose level the vacancy changes most, up or down. It's compared with the O at the same site of the perfect film. A film's spectrum would be the mean over all its O. In, Ga and Zn count as bonded to O within 2.65, 2.35 and 2.5 Å, and to H within 2.45, 2.2 and 2.25, and H to O within 1.3.", "film's_making": "The film is modelled by 8 cubic, periodic and stoichiometric cells of 171 atoms, with no surface and no hydrogen of their own. A learned potential cooled each from a melt, at 10 K/ps from 1,900 to 700 K, at no pressure. r²SCAN relaxed the cells to zero pressure, though a cube keeps a shear stress of about 1 GPa, and aged them: it put a vacancy (neutral, and +2) or a proton at each O, or a hydride beside each metal atom, relaxed, undid that and relaxed again, and kept any form that was over 0.04 eV lower with no O–O or metal–metal bond. A wider search can still find lower ones. A sputtered or ALD film isn't made so, and its structure may differ.", "known_errors": "At three sites in r²SCAN with a whole hole, a 3×3×3 mesh in place of the four k-points changed the cross-section by 1% on average, and moved the edge and peaks by at most 0.1 eV, though a faint peak can come or go. No larger cell was tried, and no second code has repeated a spectrum.", "lab_check": "Six measured peaks of crystalline β-Ga₂O₃, In₂O₃ and Mg(OH)₂ were compared with our nearest ones. On the scale that we had fixed beforehand, from the highest peaks of ZnO and MgO, r²SCAN's with a whole hole were 1.0 eV off on average, or 30% of the peaks' spacing, which misses our bar of 15%. That matched different peaks of MgO, so after seeing the spectra we set the scale here on ZnO alone. On it the miss is 0.5 eV (15%) with a whole hole in either functional, which is no fresh test. Half a hole does as well on the oxides, but gives no separate first peak in the hydroxide. The heights weren't checked, and we found no measured spectrum of a film like these or of a defect.", "series": "O K edges: oxygen vacancies in amorphous In–Ga–Zn oxide (In:Ga:Zn = 1:2:1)", "cell": {"name": "cell 2, site 80", "atoms_with_no_defect": "In18 Ga36 Zn18 O99", "side_Å": 12.88, "film's_density_g/cm³": 5.66}, "charge": "0", "metals_about_the_vacant_site_in_the_perfect_film": "InGa2", "atoms_within_4_Å_of_the_defect_or_described_below,_by_their_numbers_in_this_cell,_xyz_in_Å": "the vacant site: 0.00 0.00 0.00; In 1: 1.41 -0.63 0.16; Ga 42: 0.07 1.69 -0.43; Ga 39: -1.97 -0.61 -0.18; O 73: -1.38 0.83 -1.38; O 118: -1.39 -2.22 0.63; O 127: -2.30 0.33 1.41; O 108: 1.19 -2.65 -0.59; O 137: -0.87 2.85 0.72; O 117: 1.84 2.45 -0.17; O 103: 1.58 0.81 2.65; O 109: -2.10 -1.58 -2.00; O 131: 3.09 -0.63 -1.19; Ga 29: -0.41 -3.51 -0.28; O 154: 3.12 -1.03 1.43; O 166: -0.58 -1.45 3.34; O 89: -0.04 3.34 -1.67; Ga 40: -1.64 -0.23 -3.36; Zn 62: -2.36 -0.85 2.92; O 95: -3.86 -0.18 -0.67; In 13: -2.75 2.32 1.59; O 115: 2.37 1.43 -2.83", "O": "atom 127", "is": "the most changed O within 4 Å", "neighbours_(and_how_many_O_each_metal_has)": "Ga at 1.87 Å (5 O), Zn at 1.92 Å (4 O), In at 2.04 Å (5 O)", "from_the_defect_Å": 2.71, "in_the_perfect_film": "Ga at 1.88 Å (4 O), Zn at 2.01 Å (4 O), In at 2.16 Å (5 O), In at 2.49 Å (7 O)", "moved_from_there_Å": 0.47, "initial-state_shift_in_r²SCAN_eV": -0.66, "of_which_the_change_from_the_perfect_film_eV": -1.07, "absorption_in_the_perfect_film": {"cross-section_in_Mb_at_every_0.5_eV_from_528_eV": {"r²SCAN, whole hole": "0.00 0.00 0.00 0.00 0.00 0.00 0.01 0.04 0.12 0.30 0.56 0.86 1.14 1.27 1.29 1.23 1.08 0.93 0.82 0.71 0.62 0.60 0.62 0.58 0.44 0.34 0.29 0.26 0.26 0.28 0.31 0.33 0.33 0.30 0.28 0.27 0.27 0.29 0.34 0.38 0.38", "r²SCAN, half a hole": "0.00 0.00 0.00 0.00 0.00 0.01 0.03 0.08 0.18 0.31 0.45 0.64 0.86 1.12 1.30 1.33 1.35 1.36 1.23 0.96 0.84 0.86 0.91 0.77 0.59 0.47 0.37 0.33 0.34 0.35 0.38 0.40 0.39 0.36 0.32 0.30 0.30 0.35 0.39 0.40 0.38", "LAK, whole hole": "0.00 0.00 0.00 0.00 0.00 0.00 0.01 0.05 0.14 0.32 0.57 0.85 1.14 1.29 1.31 1.22 1.03 0.86 0.76 0.66 0.58 0.56 0.59 0.56 0.43 0.33 0.28 0.25 0.24 0.27 0.31 0.33 0.33 0.30 0.27 0.26 0.26 0.29 0.33 0.37 0.37"}, "peaks_in_eV_(and_Mb)": {"r²SCAN, whole hole": "535.0 (1.29), 543.7 (0.33)", "r²SCAN, half a hole": "536.4 (1.36), 538.9 (0.91), 543.6 (0.40)", "LAK, whole hole": "534.9 (1.31), 543.8 (0.34)"}, "edge_eV": {"r²SCAN, whole hole": 532.38, "r²SCAN, half a hole": 532.27, "LAK, whole hole": 532.33}, "mean_energy_eV": {"r²SCAN, whole hole": 538.12, "r²SCAN, half a hole": 538.4, "LAK, whole hole": 538.07}}, "absorption_with_the_defect": {"cross-section_in_Mb_at_every_0.5_eV_from_528_eV": {"r²SCAN, whole hole": "0.00 0.00 0.00 0.00 0.01 0.03 0.10 0.22 0.33 0.41 0.64 0.80 0.73 0.68 0.69 0.63 0.59 0.69 0.75 0.75 0.78 0.79 0.75 0.73 0.72 0.71 0.66 0.60 0.53 0.44 0.39 0.38 0.34 0.33 0.33 0.35 0.39 0.39 0.36 0.36 0.36", "r²SCAN, half a hole": "0.00 0.00 0.00 0.00 0.02 0.06 0.14 0.24 0.32 0.44 0.65 0.77 0.76 0.69 0.66 0.62 0.67 0.75 0.77 0.79 0.86 0.89 0.88 0.90 0.90 0.88 0.87 0.84 0.69 0.56 0.53 0.47 0.43 0.39 0.39 0.43 0.44 0.43 0.43 0.43 0.39", "LAK, whole hole": "0.00 0.00 0.00 0.00 0.01 0.04 0.13 0.25 0.32 0.39 0.65 0.80 0.71 0.67 0.66 0.59 0.58 0.68 0.73 0.72 0.74 0.76 0.73 0.71 0.68 0.68 0.63 0.57 0.52 0.44 0.39 0.37 0.34 0.33 0.32 0.35 0.37 0.37 0.36 0.36 0.35"}, "peaks_in_eV_(and_Mb)": {"r²SCAN, whole hole": "533.5 (0.80), 538.3 (0.79), 546.2 (0.39)", "r²SCAN, half a hole": "533.7 (0.78), 539.8 (0.90), 546.0 (0.44)", "LAK, whole hole": "533.5 (0.80), 538.4 (0.76)"}, "edge_eV": {"r²SCAN, whole hole": 531.61, "r²SCAN, half a hole": 531.55, "LAK, whole hole": 531.52}, "mean_energy_eV": {"r²SCAN, whole hole": 538.86, "r²SCAN, half a hole": 539.14, "LAK, whole hole": 538.84}}, "change_from_the_perfect_film_eV": {"edge": {"r²SCAN, whole hole": -0.77, "r²SCAN, half a hole": -0.72, "LAK, whole hole": -0.81}, "mean energy": {"r²SCAN, whole hole": 0.75, "r²SCAN, half a hole": 0.74, "LAK, whole hole": 0.76}}, "run_times": ["r²SCAN ground state, with core levels and field gradients, in VASP, 2 runs (170 to 171 atoms): 745 to 955 s each on 16 vCPUs (AMD EPYC).", "r²SCAN single point with a core hole, and its absorption at that density, in VASP, 2 runs (170 to 171 atoms): 1,465 to 2,101 s each on 16 vCPUs (AMD EPYC, Intel Xeon).", "r²SCAN single point with half a core hole, and its absorption at that density, in VASP, 2 runs (170 to 171 atoms): 1,515 to 2,384 s each on 16 vCPUs (Intel Xeon).", "LAK single point with a core hole, and its absorption at that density, in VASP, 2 runs (170 to 171 atoms): 2,216 to 3,164 s each on 16 vCPUs (AMD EPYC).", "LAK ground state, with core levels and field gradients, in VASP, 2 runs (170 to 171 atoms): 493 to 517 s each on 16 vCPUs (AMD EPYC)."]}